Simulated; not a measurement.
{"material": "amorphous Ta₀.₉Sr₀.₁O₂.₃₅ on Si", "family": "amorphous insulators on silicon, germanium and other cubic channels", "design": {"channel": "Si", "host": "Ta", "guest": "Sr", "share": 0.1, "nitrogen": 0}, "what": "band alignment of amorphous Ta₀.₉Sr₀.₁O₂.₃₅ and Si(001), as the mean of 10 stacks", "method": "A stack is periodic, with two abrupt interfaces on Si(001), and has no native oxide, interlayer, hydrogen or fixed charge. The insulator has just enough extra anions to take the electrons of the faces' cut bonds. The insulator was melted and quenched between the faces by the learned potential PET-MAD, with every mass set to 25 u, under restraints that keep the channel whole, its back bonds free of anions, the anions apart and the film unpolarised. Then r²SCAN relaxed it for up to about eight steps at one k-point, with the channel's inner planes held, and lined up the two sides by the potentials at their atoms. The insulator's edges are medians over 6 cells of the glass alone, which PET-MAD quenched and r²SCAN relaxed. They are from PBE0 with 1/ε∞ of exact exchange, in one snapshot of PET-MAD's zero-point and 300 K vibrations. The channel's edges are HSE06's at r²SCAN's lattice, with the valence edge raised as spin–orbit coupling raises r²SCAN's. The code is our DFT code, but for the channel's lattice and spin–orbit shift and the glass's ε∞, which are VASP's. The optical permittivity is from r²SCAN in VASP.", "check_against_measurements": {"summary": "This method failed its check, against internal photoemission from one group on 12 channels and photoemission from seven groups on silicon. Between channels, a change in the insulator's conduction edge over the channel's valence edge was 0.68 eV off (root mean square), where 0.5 was allowed and predicting no change gives 0.70. A change of insulator was 0.69 eV off for electrons, against 0.64, and 0.87 for holes, against 0.92. Without silica, both were about twice as far off as predicting no change. Against internal photoemission, the conduction edges of insulators other than silica lay 0.5 eV too low on silicon, on average, and 0.5 eV too high on germanium. Barriers for holes were 0.7 eV too high on average, and Al₂O₃'s and HfO₂'s on silicon 0.9 to 2.3 eV too high. Nine of the alloy channels weren't compared, SiGe among them. The channel's gap, which the barrier for electrons subtracts, is unchecked, as are the density, the permittivity and the bonds.", "properties": {}}, "caveats": ["The potential feels no long-range field, and it sets where the ions near the interface end up, and so the interface's dipole. Melting eight pairs again in r²SCAN moved their mean barriers by up to 0.7 eV, and the standard errors leave that out.", "A stack has a gap if r²SCAN gives it over 0.3 eV at its one k-point. The others are averaged in, and the mean is unsound if they are the majority.", "By our own rule, a cell is partly crystallised if its cations' strongest Bragg peak is over half a perfect crystal's. Glassy ones have 0.15 to 0.4 of it, and some lie between.", "The hybrid's gaps of these glasses can miss those of real films by about 2 eV either way. Silica's is 9.9 eV against a measured 8.9 (Afanas'ev and Stesmans, 2000)."], "against_photoemission": "This very pair wasn't compared. In the check's Ta₂O₅ on Si, the barrier for holes is 0.53 eV above one group's measured value. This design may miss by another amount.", "percent_of_stacks_with_a_gap": 90.0, "channel_gap_ev": 1.117, "values": {"electron_barrier_ev": 0.849, "hole_barrier_ev": 3.768, "insulator_gap_ev": 5.734, "density_g_cm3": 6.821, "optical_permittivity": 3.843}, "standard_errors_of_sampling": {"electron_barrier_ev": 0.106, "hole_barrier_ev": 0.123, "insulator_gap_ev": 0.065, "density_g_cm3": 0.114, "optical_permittivity": 0.103}, "standard_deviation_between_stacks_ev": 0.328, "with_the_glass_edges_from": {"r2scan": {"electron_barrier_ev": 0.111, "hole_barrier_ev": 2.782}, "hse06": {"electron_barrier_ev": 0.501, "hole_barrier_ev": 3.466}, "dielectric_dependent_pbe0_at_rest": {"electron_barrier_ev": 0.94, "hole_barrier_ev": 3.949}}, "partly_crystallised_but_counted_with_the_rest": {"stacks": "0 of 10", "cells_of_the_glass": "0 of 6"}, "definitions": "The barrier for holes is the channel's valence edge less the insulator's, and that for electrons is the insulator's conduction edge less the channel's. By our own rule, the glass's valence edge passes over one filled level for every 20 anions, which in oxides usually puts it 0.2 to 0.7 eV under the highest, and with nitrogen can put it further. Its conduction edge passes over up to as many empty levels that are spread over fewer than ten atoms.", "run_times": ["r²SCAN and HSE06 on the channel's crystal in our DFT code (8 atoms): 26 s on 16 vCPUs (Intel Xeon).", "melt, quench and vibrations of the glass with PET-MAD, 6 runs (97 atoms): 2,061 to 2,220 s each on 4 vCPUs (AMD EPYC).", "r²SCAN relaxation of the glass in our DFT code, 6 runs (97 atoms): 237 to 556 s each on 16 vCPUs (AMD EPYC, Intel Xeon).", "levels of the glass in our DFT code, once with HSE06 and twice with dielectric-dependent PBE0, 6 runs (97 atoms): 220 to 418 s each on 16 vCPUs (AMD EPYC, Intel Xeon).", "melt and quench of the insulator on the channel with PET-MAD, 10 runs (208 atoms): 887 to 1,554 s each on 16 vCPUs (AMD EPYC).", "r²SCAN relaxation of the stack in our DFT code, 10 runs (208 atoms): 85 to 302 s each on 16 vCPUs (AMD EPYC)."]}